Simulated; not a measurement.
{"formula": "Sn2GeS4", "space_group": "Cm", "property": "band gap", "method": {"name": "HSE06, without phonons or spin–orbit coupling, but for the values that name the coupling", "program": "dft", "known_error": "In our tests on 27 semiconductors to which it gave under 1 eV, HSE06 missed the measured gap by 0.2 eV on average."}, "notes": ["The change that spin–orbit coupling makes to the gap is from HSE06 made self-consistent with it.", "Coordinates of k are in the reciprocal axes of the conventional cell."], "structure": {"cell": {"a": 9.268, "b": 7.533, "c": 6.166, "beta": 119.34}, "sites": [["Sn", "4b", 0, 0.2298, 0], ["Ge", "2a", 0.3647, 0, 0.4625], ["S", "2a", 0.3454, 0, 0.083], ["S", "2a", 0.6079, 0, 0.8245], ["S", "4b", 0.2518, 0.2545, 0.4674]], "relaxed_in": "r²SCAN+rVV10", "starting_structure": "a calculated one from the Alexandria database"}, "values": {"band_gap_eV": 0.9, "gap_type": "indirect", "valence_top_at": "zone-boundary point k = (1, 0, −0.5)", "conduction_bottom_at": "zone-boundary point k = (0, 0, 0.5)", "least_direct_gap_eV": 1.18, "least_direct_gap_at": "zone-boundary point k = (1, 0, −0.5)", "band_gap_with_spin_orbit_eV": 0.87, "least_direct_gap_with_spin_orbit_eV": 1.16}, "ground_state": {"method": "r²SCAN+rVV10", "program": "dft", "energy_above_hull_meV_per_atom": 85, "band_gap_eV": 0.56, "band_gap_with_spin_orbit_eV": 0.53, "magnetic_order": "none"}, "notes_on_the_results": {"notes": ["The remaining notes are on the crystal's structure and ground state.", "Another structure of this formula, one built by analogy with a form of Sn₂SiS₄, in space group P2_1/c, lies 63 meV per atom below the crystal."]}, "run_times": {"this_property": ["HSE06 single point with band energies, 2 runs (7 atoms): 9 s (3×3×3 k-mesh, bands at 2 k-points) and 18 s (80 k-points, bands at 5 k-points) on 16 vCPUs (AMD EPYC).", "HSE06+SOC single point with band energies (7 atoms, 3×3×3 k-mesh, bands at 2 k-points): 49 s on 16 vCPUs (AMD EPYC).", "Together these used 20 vCPU-minutes."]}}